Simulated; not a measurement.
{"formula": "Cd4TeSe3", "space_group": "R3m", "property": "point defect", "of": {"defect": "Te on Cd's site", "site": ["Cd", "3a", 0, 0, 0.4943]}, "method": {"name": "DD-RSH-CAM supercell at one k-point, with the atoms held where r²SCAN+rVV10 left them after a search in PBEsol, and corrected for its size", "program": "VASP 6.6.1, with our DFT code for the band gap and the permittivities, and pydefect 0.10.1 for the correction", "known_error": "This sort of defect wasn't checked systematically, but donors' levels deeper than 0.1 eV were 0.4 eV from measured ones on average, and anion vacancies' 0.2 eV."}, "notes": ["Those differ slightly, which adds to the error of any difference between the runs, and can by itself fail a check.", "The remaining notes are on the crystal's structure and ground state.", "The ground state's two gaps alone don't show whether spin–orbit coupling has inverted the bands.", "With spin–orbit coupling a gap in r²SCAN+rVV10 is usually too narrow, unless the bands are inverted, so it needn't be nearer the real one than the gap without."], "caution": "Some of these results are doubtful; see the notes after them.", "structure": {"cell": {"a": 4.388, "c": 42.991}, "sites": [["Cd", "3a", 0, 0, 0], ["Cd", "3a", 0, 0, 0.2419], ["Cd", "3a", 0, 0, 0.4943], ["Cd", "3a", 0, 0, 0.747], ["Te", "3a", 0, 0, 0.3074], ["Se", "3a", 0, 0, 0.0612], ["Se", "3a", 0, 0, 0.5559], ["Se", "3a", 0, 0, 0.8085]], "relaxed_in": "r²SCAN+rVV10", "starting_structure": "a calculated one from the Alexandria database"}, "values": {"host_band_gap_eV": 1.31, "stable_charges": [1, 0], "further_charges_may_be_stable": true, "transition_levels": [{"charges": "+1/0", "above_valence_band_eV": 0.32, "below_conduction_band_eV": 0.99}]}, "ground_state": {"method": "r²SCAN+rVV10", "program": "our DFT code", "energy_above_hull_meV_per_atom": 14, "magnetic_order": "none"}, "notes_on_the_results": {"notes": ["Charges from +4 to −2 were calculated, in a supercell of 56 atoms whose images lie 11.6 Å apart. There, at one mean-value k-point, away from Γ, VASP relaxed 29 defect structures with PBEsol, and then, with r²SCAN+rVV10, the best at each charge that the defect held. A relaxation stops, often at its first step in the second functional, once it is predicted to gain under 4 meV more in the first or 8 meV in the second, and that gain is counted. One that runs out of steps may have up to 50 meV left. The size correction (after Kumagai and Oba) uses a static permittivity of 9.8 to 10.0 by axis, from our DFT code's perturbation theory with r²SCAN. That functional gives this crystal a direct gap of only 0.53 eV, so the permittivity is a rough one, from a coarse k-mesh that avoids the points of high symmetry. Of three sites it is on the one that is lowest at a charge of +4, by 0.48 and 0.83 eV in PBEsol. Its other charges were started only there, and on another site its levels may differ. Of the four sites that Cd has, only three were calculated.", "VASP then ran DD-RSH-CAM on five of the defect's structures and on the perfect cell, with the atoms held. Those are the states that were stable in r²SCAN or might become so, and the hybrid hasn't tested any other charge. The valence-band top is the perfect cell's highest level, moved by r²SCAN's step from its k-point to the true top, and the gap of 1.3 eV is DD-RSH-CAM's by our DFT code. These values leave out spin–orbit coupling, which narrows the ground state's gap by 0.26 eV. DD-RSH-CAM's share of exact exchange falls from 100% at short range to 14% at long range, which is the inverse of the crystal's electronic permittivity, and is half way between at 0.4 Å.", "As the Fermi level rises through the gap, the defect's charge seems to go from +1 to 0. (+1/0) lies 0.32 eV above the valence-band top and 0.99 eV below the conduction-band bottom. No negative state was found to be stable in the gap (though the crossing (0/−1) lies only 0.13 eV inside the conduction band).", "Counting from the valence-band top, the study from r²SCAN+rVV10's energies, in HSE06's gap of 0.9 eV, has (+1/0) at 0.11 eV. That puts (+1/0) 0.80 eV below HSE06's conduction-band bottom.", "At a charge of +1, with one unpaired electron and 85% of the atoms' spin on one Te and one Se, it has 4 Se at 2.67 to 3.24 Å, where Cd had 4 Se at 2.66 Å, and lies 0.6 Å off the site. At a charge of 0, it has 3 Se at 2.71 to 2.77 Å, where Cd had 4 Se at 2.66 Å (of which 1 Se is now 3.54 Å away), and lies 0.9 Å off the site.", "Places off the site weren't searched at a charge of +4, and so small an ion may lie lower at one. Only the nearest neighbours are listed, so longer bonds may be left out.", "The study in r²SCAN has these doubts, which the hybrid hasn't tested. A separate search, for the crystal's doping limits, found this defect lower, with a formation energy at the valence-band top of 1.10 eV at a charge of +2 and 1.16 eV at +1, though perhaps on another site. So a stable charge or a level may be missing or wrong here.", "The remaining notes are on the crystal's structure and ground state.", "Another structure of this formula, one from the Materials Project in space group Pmm2, lies 6 meV per atom below the crystal.", "In r²SCAN+rVV10, a gap as narrow as this crystal's is often half the real one, or less."]}, "run_times": {"this_property": ["Our DFT code, r²SCAN DFPT permittivity and Born charges with their ground state (8 atoms, 196 k-points, further k-points of its own for the field's response): 56 s on 16 vCPUs (AMD EPYC).", "Our DFT code, RPA@r²SCAN dielectric matrix at one q-point with its ground state (8 atoms, 4 k-points, 997 empty bands, 150 eV screening cutoff): 18 s on 16 vCPUs (AMD EPYC).", "Our DFT code, DD-RSH-CAM single point (8 atoms, 100 k-points): 80 min on 16 vCPUs (AMD EPYC).", "Our DFT code, r²SCAN single point, 2 runs (8 atoms): 10 s (49 k-points) and 12 s (196 k-points) on 4 vCPUs (AMD EPYC).", "Our DFT code, r²SCAN single point with band energies, 3 runs (8 atoms): from 11 s (100 k-points, bands at 4 k-points) to 22 s (98 k-points, bands at 59 k-points) on 4 vCPUs (AMD EPYC), summing to 45 s.", "Our DFT code, HSE06 single point (8 atoms, 100 k-points): 40 min on 16 vCPUs (AMD EPYC).", "Our DFT code, r²SCAN DFPT permittivity and Born charges with their ground state (8 atoms, 49 k-points): 7.3 min on 4 vCPUs (AMD EPYC).", "Our DFT code, r²SCAN DFPT Γ-point phonons with their ground state (8 atoms, 49 k-points): 9.7 min on 16 vCPUs (AMD EPYC).", "pydefect, finite-size charge corrections, 31 runs: 2 to 3 s each on 4 vCPUs, summing to 70 s.", "Its runs, timed or not, include those on the perfect crystal, and the semilocal search for the defect's structures."]}}